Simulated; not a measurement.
{"formula": "MnFePd14", "space_group": "P4/mmm", "property": "relaxed structure and formation energy", "method": {"name": "r²SCAN", "program": "dft", "known_error": "On magnetic metals in our tests, it missed measured formation enthalpies by 0.08 eV per atom and volumes by 2% on average. Its competing phases and elements may have used any of our builds. Put on one zero, their energies agreed within 0.13 meV per atom in nine of ten, but about one magnetic run in fifty ended in another state."}, "notes": ["A learned potential took the relaxation's first steps, and DFT finished it. No distortion of lower symmetry was looked for, except any that an order of spins or orbitals brings, so the crystal may be unstable against one.", "The hull is built from a list of measured and predicted phases of these elements, in the same method. Most of those were relaxed by a learned potential and then loosely by DFT, which in a few left the potential's cell as it was.", "In our tests the cohesive energies of 22 transition metals missed by 0.4 eV per atom on average, and a compound carries its elements' errors in proportion.", "The states at the Fermi level are averaged over about 0.1 eV.", "A label such as Pd1 counts that element's sites, in the structure's order.", "Our list of phases has no other structure of this formula, so none was compared.", "r²SCAN puts the magnetic metals Cr, Fe and Co too low in energy beside many of their compounds, so one that has been made can seem unstable, most of all where that element is among its competing phases. In our tests, the formation energies of CoSb, Co₂P, Zr₂Co, HfCo₂, FeGe, FeSi and Cr₃Si lay about 0.1 to 0.2 eV per atom above measured ones, but those of Pt's alloys with Cr or Fe (CrPt₃, FePt, FePt₃ and Fe₃Pt) lay about as far below.", "r²SCAN can give a metal moments that are too large, or that the real one lacks, and can choose the wrong order."], "structure": {"cell": {"a": 5.507, "c": 7.798}, "sites": [["Mn", "1a", 0, 0, 0], ["Fe", "1c", 0.5, 0.5, 0], ["Pd", "1b", 0, 0, 0.5], ["Pd", "1d", 0.5, 0.5, 0.5], ["Pd", "2e", 0, 0.5, 0.5], ["Pd", "2f", 0, 0.5, 0], ["Pd", "8r", 0.2516, 0.2516, 0.2437]], "relaxed_in": "r²SCAN", "before_relaxation": {"source": "a calculated one from the Alexandria database", "space_group": "P4/mmm", "cell": {"a": 5.564, "c": 7.839}, "sites": [["Mn", "1a", 0, 0, 0], ["Fe", "1c", 0.5, 0.5, 0], ["Pd", "1b", 0, 0, 0.5], ["Pd", "1d", 0.5, 0.5, 0.5], ["Pd", "2e", 0, 0.5, 0.5], ["Pd", "2f", 0, 0.5, 0], ["Pd", "8r", 0.2512, 0.2512, 0.2434]]}}, "values": {"formation_energy_eV_per_atom": -0.146, "energy_above_hull_meV_per_atom": 10, "cohesive_energy_eV_per_atom": 4.23, "band_gap_eV": 0.0, "states_at_fermi_level_per_eV_per_atom": 0.87, "unenhanced_sommerfeld_coefficient_mJ_per_K2_per_mol_of_atoms": 2.04, "density_g_per_cm3": 11.24, "volume_Å3_per_atom": 14.78, "magnetic_order": "ferromagnetic", "kind_of_order_is_decided_in_this_method": true, "net_moment_μB_per_formula_unit": 12.4, "dimensions_of_bonding": 3, "is_polar": false, "nearest_neighbours_Å": {"Fe–Pd": 2.71, "Pd–Pd": 2.72, "Mn–Pd": 2.73}, "neighbours": {"Mn": "12 Pd (8 at 2.73 and 4 at 2.75 Å) [cuboctahedron]", "Fe": "12 Pd (8 at 2.71 and 4 at 2.75 Å) [cuboctahedron]", "Pd1, Pd2 and Pd3": "12 Pd at 2.75 to 2.80 Å [cuboctahedron]", "Pd4": "8 Pd at 2.72 Å, 2 Mn at 2.75 Å and 2 Fe at 2.75 Å [cuboctahedron]", "Pd5": "1 Fe at 2.71 Å, 10 Pd at 2.72 to 2.80 Å and 1 Mn at 2.73 Å [cuboctahedron]"}, "shortest_distances_of_other_pairs_Å": {"Mn–Fe": 3.89}, "lowest_mixture_of_other_formulas": [{"formula": "FePd8", "space_group": "I4/mmm", "share_of_atoms": 0.562, "formation_energy_eV_per_atom": -0.104, "structure_is_from": "OQMD"}, {"formula": "MnPd7", "space_group": "Fm-3m", "share_of_atoms": 0.25, "formation_energy_eV_per_atom": -0.198, "structure_is_from": "OQMD"}, {"formula": "MnPd5", "space_group": "Cmmm", "share_of_atoms": 0.188, "formation_energy_eV_per_atom": -0.261, "structure_is_by_analogy": true}], "energy_above_that_mixture_meV_per_atom": 10}, "notes_on_the_results": {"notes": ["The formation energy is relative to antiferromagnetic δ-Mn (lower in r²SCAN than its usual form), ferromagnetic bcc Fe and fcc Pd (ferromagnetic in r²SCAN, unlike the real metal; the moments lower that metal by about 10 meV per Pd atom)."]}, "run_times": {"relaxation_and_ground_state": ["The learned potential PET-OMat, first guess at the structure, which DFT may not use (16 atoms): 11 s on 4 vCPUs (AMD EPYC).", "r²SCAN single point, 3 runs (16 atoms, spin-polarised): from 25 s (36 k-points) to 50 s (192 k-points, light settings) on 4 vCPUs (Intel Xeon), summing to 2.0 min.", "r²SCAN single point, 15 runs (spin-polarised): from 9 s (16 atoms, 245 k-points, light settings) to 4.2 min (64 atoms, 64 k-points, light settings) on 16 vCPUs, summing to 18 min.", "r²SCAN relaxation (16 atoms, 150 k-points, spin-polarised, 5 steps): 28 s on 16 vCPUs (Intel Xeon).", "r²SCAN single point with band energies (16 atoms, 864 k-points, bands at 100 k-points, spin-polarised): 93 s on 16 vCPUs (Intel Xeon).", "Together these used 5.5 vCPU-hours."]}}